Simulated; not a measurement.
{"formula": "In7Sn4Bi", "space_group": "C2/m", "property": "electric field gradients and quadrupole couplings", "method": {"name": "r²SCAN", "program": "dft", "known_error": "In our tests on 74 crystals, 83 quadrupole couplings of various elements lay typically 10% from the measured ones, and within 25% four times in five, though small ones can be far off."}, "notes": ["The gradients are for atoms at rest. Vzz is the tensor's principal value of largest size. A coupling is the size of eQVzz/h, for the isotope's tabulated quadrupole moment Q (Stone, IAEA, INDC(NDS)-0833, 2021, and for Bi arXiv:2503.19488). A site's number counts its element's sites in the structure's order. The gradients are calculated with harder PAW data than usual, which can change the gradients at elements other than Bi by about a tenth.", "Spin–orbit coupling is left out, which can move the gradients at and beside In, Sn and Bi. In our tests it moved some heavy elements' by next to nothing, and Bi's in Bi₂Se₃ by over half.", "The remaining notes are on the crystal's structure and ground state.", "r²SCAN puts grey tin, the reference for Sn, about 0.1 eV per atom too far below white tin, the metal (against the real difference in Mehl et al., arXiv:2010.07168). So a metal's formation energy can be about 0.1 eV too high for each Sn atom, as our fit to measured intermetallics also finds, with a wide scatter. That changes its energy above the hull only where elemental Sn is a competing phase."], "values": {"sites": {"In1": {"Vzz_1e21_V_per_m2": -4.67, "asymmetry": 0.08, "isotope": "115In", "quadrupole_coupling_size_MHz": 87.3, "highest_NQR_line_MHz": 14.5}, "In2": {"Vzz_1e21_V_per_m2": -7.82, "asymmetry": 0.07, "isotope": "115In", "quadrupole_coupling_size_MHz": 146, "highest_NQR_line_MHz": 24.3}, "In3": {"Vzz_1e21_V_per_m2": -8.3, "asymmetry": 0.47, "isotope": "115In", "quadrupole_coupling_size_MHz": 155, "highest_NQR_line_MHz": 25.4}, "In4": {"Vzz_1e21_V_per_m2": -8.88, "asymmetry": 0.24, "isotope": "115In", "quadrupole_coupling_size_MHz": 166, "highest_NQR_line_MHz": 27.5}, "Sn1": {"Vzz_1e21_V_per_m2": -9.11, "asymmetry": 0.49}, "Sn2": {"Vzz_1e21_V_per_m2": -9.15, "asymmetry": 0.39}, "Bi": {"Vzz_1e21_V_per_m2": -20.1, "asymmetry": 0.3, "Vzz_axis": "along b (towards a neighbouring In)", "isotope": "209Bi", "quadrupole_coupling_size_MHz": 205, "highest_NQR_line_MHz": 34.0}}}, "structure": {"cell": {"a": 12.858, "b": 6.064, "c": 9.718, "beta": 119.35}, "sites": [["In", "2a", 0, 0, 0], ["In", "4i", 0.2453, 0, 0.997], ["In", "4i", 0.246, 0, 0.6583], ["In", "4i", 0.4969, 0, 0.6612], ["Sn", "4i", 0.0036, 0, 0.67], ["Sn", "4i", 0.2479, 0, 0.3299], ["Bi", "2b", 0, 0.5, 0]], "relaxed_in": "r²SCAN", "starting_structure": "a calculated one from the Alexandria database"}, "ground_state": {"method": "r²SCAN", "program": "dft", "energy_above_hull_meV_per_atom": 53, "magnetic_order": "none"}, "notes_on_the_results": {"notes": ["By Löwdin's projections, Bi's p orbital along the axis of Vzz holds 1.07 electrons, and the two across it 1.01 each on average. These counts move charge from anions to cations, so they compare only between sites with like neighbours, and to about 0.03 electron. In our tests an imbalance of under 0.2 electron followed the gradient poorly.", "At In1, In2, In3, In4, Sn1 and Sn2, a coarser mesh of k-points may change the gradient by up to a quarter, or by 0.04 × 10²¹ V/m² where it is small."]}, "run_times": {"this_property": ["r²SCAN single point with electric field gradients, 2 runs (12 atoms, 800 eV cutoff): 50 s (288 k-points) and 90 s (576 k-points) on 16 vCPUs (AMD EPYC).", "r²SCAN single point (12 atoms, 288 k-points): 19 s on 16 vCPUs (AMD EPYC).", "Together these used 42 vCPU-minutes."]}}